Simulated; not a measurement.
{"formula": "CsAuCl4", "space_group": "C2/c", "property": "Seebeck coefficient against doping and temperature", "of": {"carriers": "electrons"}, "method": {"name": "Boltzmann equation at a constant relaxation time, on r²SCAN's bands with spin–orbit coupling and without rVV10", "program": "The DFT code and BoltzTraP2 26.3.1", "known_error": "In our only tests with gaps over 1 eV in r²SCAN, on three oxides and TiCoSb, whose gaps reach 2.2 eV, it fell short of all 14 measured coefficients, typically by a third. Our checks add no k-points between the lines that a note describes, so a value can occasionally be off by several times what they show, above all where many bands cross near an edge, as in a supercell."}, "notes": ["Each mass is that of one parabolic band with as many electrons and the same conductivity or Seebeck coefficient.", "The values without an axis are for grains of all orientations side by side. In so low a symmetry the axes are the conductivity's principal ones, which are found anew at each doping and temperature.", "While one sign of carrier conducts, the coefficient depends on how the relaxation time changes with energy, and not on its length. The second set of values has scattering in proportion to the density of states, which in doped crystals missed measurements by more, nearly always falling short, and sometimes had the wrong sign.", "The highest power factor is sought among the dopings of 10¹⁷ to 10²¹ per cm³ that give the coefficient the carriers' own sign, and leave the Fermi level within 0.5 eV of the gap.", "Doping only moves the Fermi level in the static crystal's bands, which is crude at 10²¹ per cm³. Phonon drag and polarons are left out, and whether the crystal can be so doped or so heated isn't calculated.", "The remaining notes are on the crystal's structure and ground state.", "In our tests on compounds of Rh, Ir, Pd, Pt or Au with oxygen or a halogen, the gap in r²SCAN+rVV10 was typically 30 to 50% narrower than HSE06's, which may itself be too wide."], "caution": "The crystal's structure or ground state is in some doubt; see the notes after the results.", "values": {"net_doping_per_cm3": [1e+18, 1e+19, 1e+20, 1e+21], "seebeck_coefficient_microvolt_per_K": {"300 K": [-699, -501, -303, -110], "600 K": [-749, -550, -352, -151], "900 K": [-770, -572, -373, -171]}, "seebeck_coefficient_with_scattering_by_density_of_states_microvolt_per_K": {"300 K": [-671, -472, -276, -89], "600 K": [-729, -531, -332, -134], "900 K": [-757, -558, -360, -159]}, "seebeck_coefficient_by_axis_microvolt_per_K": {"best conducting": {"300 K": [-702, -504, -306, -111], "600 K": [-750, -551, -353, -152], "900 K": [-771, -573, -374, -172]}, "second": {"300 K": [-695, -496, -299, -108], "600 K": [-746, -547, -348, -148], "900 K": [-767, -568, -370, -167]}, "third": {"300 K": [-675, -476, -280, -105], "600 K": [-741, -543, -345, -149], "900 K": [-766, -568, -370, -169]}}, "conductivity_over_relaxation_time_1e18_per_ohm_m_s": {"300 K": [0.011, 0.11, 1.1, 9.3], "600 K": [0.0079, 0.079, 0.78, 6.9], "900 K": [0.006, 0.06, 0.59, 5.3]}, "conductivity_over_relaxation_time_by_axis_1e18_per_ohm_m_s": {"best conducting": {"300 K": [0.024, 0.24, 2.4, 21], "600 K": [0.018, 0.18, 1.8, 16], "900 K": [0.014, 0.14, 1.3, 12]}, "second": {"300 K": [0.0067, 0.066, 0.65, 5.6], "600 K": [0.0048, 0.048, 0.47, 4.1], "900 K": [0.0036, 0.036, 0.35, 3.1]}, "third": {"300 K": [0.0015, 0.015, 0.14, 1.1], "600 K": [0.00098, 0.0097, 0.096, 0.82], "900 K": [0.00072, 0.0072, 0.071, 0.63]}}, "undoped_seebeck_coefficient_microvolt_per_K": {"900 K": -201}, "undoped_seebeck_coefficient_with_scattering_by_density_of_states_microvolt_per_K": {"900 K": -387}, "undoped_seebeck_coefficient_by_axis_microvolt_per_K": {"best conducting": {"900 K": -543}, "second": {"900 K": 238}, "third": {"900 K": 585}}, "undoped_conductivity_over_relaxation_time_1e18_per_ohm_m_s": {"900 K": 5.8e-05}, "undoped_conductivity_over_relaxation_time_by_axis_1e18_per_ohm_m_s": {"best conducting": {"900 K": 0.00011}, "second": {"900 K": 4.9e-05}, "third": {"900 K": 1.9e-05}}, "undoped_carriers_of_each_sign_per_cm3": {"900 K": 5800000000000000.0}, "fermi_level_above_the_conduction_band_bottom_eV": {"300 K": [-0.15, -0.09, -0.03, 0.05], "600 K": [-0.36, -0.24, -0.12, 0.02], "900 K": [-0.58, -0.4, -0.22, -0.02]}, "conductivity_mass_in_electron_masses": {"300 K": [2.6, 2.6, 2.7, 3.0], "600 K": [3.6, 3.6, 3.6, 4.1], "900 K": [4.7, 4.7, 4.8, 5.4]}, "seebeck_mass_in_electron_masses": {"300 K": [4.9, 4.9, 4.9, 4.0], "600 K": [3.6, 3.6, 3.6, 3.1], "900 K": [2.8, 2.8, 2.8, 2.5]}, "highest_power_factor_over_relaxation_time_1e10_W_per_m_K2_s": {"300 K": 14, "600 K": 17, "900 K": 16}, "doping_at_that_power_factor_per_cm3": {"300 K": 4e+20, "600 K": 6e+20, "900 K": 7e+20}, "seebeck_coefficient_at_that_power_factor_microvolt_per_K": {"300 K": -177, "600 K": -195, "900 K": -198}, "gap_of_these_bands_eV": 1.98}, "structure": {"cell": {"a": 13.476, "b": 6.176, "c": 9.123, "beta": 107.97}, "sites": [["Cs", "4e", 0, 0.158, 0.25], ["Au", "4c", 0.25, 0.25, 0], ["Cl", "8f", 0.0782, 0.3471, 0.9414], ["Cl", "8f", 0.2172, 0.0507, 0.6283]], "relaxed_in": "r²SCAN+rVV10", "starting_structure": "a calculated one from the Materials Project"}, "ground_state": {"method": "r²SCAN+rVV10", "program": "dft", "energy_above_hull_meV_per_atom": 0, "magnetic_order": "none"}, "notes_on_the_results": {"notes": ["The bands have a gap of 1.98 eV, against a gap of 2.01 eV without spin–orbit coupling.", "Within 0.3 eV of their bottom, the conduction bands have minima at the zone-boundary point k = (0.5, 0.5, 0) (2 valleys) and at the zone-boundary point k = (0, 0, 0.5) (one valley, 0.13 eV higher). Here k is in the reciprocal axes of the conventional cell. Valleys with a barrier of under 15 meV between them count as one. Where two bands cross, the interpolation can make the crossing look like a valley.", "The sums count the calculated bands' states within 1.2 eV of the band edges, with BoltzTraP2's limit on the Fermi function's argument (fd._FD_XMAX) set to 60. For the second set, our script finds the mean squared velocity at each energy in bins of 0.005 meV, on up to eight randomly shifted k-meshes.", "BoltzTraP2 interpolated the bands from 1,748 k-points that symmetry leaves distinct, and misses further points near the edges by about 1 meV. The crystal's lattice planes lie up to 8.7 Å apart, so each k-point near a band edge was put on a line of 16 across the zone, at right angles to those planes. As a check, the sums were repeated with lines of half as many, and with a Fourier series that is smoother from one line to the next, each time with other random shifts. That changes the given tables of Seebeck coefficients and conductivities by 2% or less, with a coefficient's size taken as at least 86 μV/K and at most 500.", "The undoped values hang on the gap, and the coefficient above all on the assumption that electrons and holes have the same relaxation time. At 900 K they hold only for a perfect crystal, since a real one's defects can outnumber so few carriers. At 300 and 600 K so few carriers cross the gap that they aren't given.", "The remaining notes are on the crystal's structure and ground state.", "Learned potentials relaxed some other structures of this formula and put them higher, and DFT didn't calculate them, so one may still be lower."]}, "run_times": {"this_property": ["r²SCAN single point, 2 runs (12 atoms): 9 s (30 k-points) and 18 s (120 k-points) on 4 vCPUs (AMD EPYC).", "r²SCAN single point with band energies (12 atoms, 30 k-points, bands at 74 k-points): 8 s on 16 vCPUs (AMD EPYC).", "r²SCAN single point with band energies (12 atoms, 30 k-points, bands at 34 k-points): 15 s on 4 vCPUs (AMD EPYC).", "r²SCAN+SOC single point with band energies, 2 runs (12 atoms, 30 k-points): 18 s (bands at 37 k-points) and 39 s (bands at 159 k-points) on 16 vCPUs (AMD EPYC).", "r²SCAN+SOC single point with band energies, 7 runs (12 atoms, 30 k-points): from 67 s to 3.9 min (both of those: bands at 228 k-points) on 16 vCPUs (Intel Xeon), summing to 16 min.", "BoltzTraP2, band interpolation and Boltzmann transport, 3 runs (12 atoms, 16 bands): from 19 s (876 irreducible k-points) to 41 s (1,748 irreducible k-points) on 4 vCPUs (AMD EPYC), summing to 89 s.", "BoltzTraP2, band interpolation and search for valleys (12 atoms, 16 bands, 160 irreducible k-points): 2 s on 4 vCPUs (AMD EPYC).", "Together these used 4.8 vCPU-hours."]}}